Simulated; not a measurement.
{"formula": "Bi2MoO6", "space_group": "Cmce", "property": "barrier to an ion's migration", "of": {"ion": "O", "charge": -2, "mechanism": "interstitial", "path": "the easiest"}, "method": {"name": "a search for hops in the learned potential PET-MAD, which gave no path to be calculated in r²SCAN", "program": "UPET 0.3.1 and ASE 3.30", "known_error": "For insulators' own interstitials we have compared only four barriers with measurements, and plain r²SCAN was 0.2 to 0.4 eV too low for F in three fluorites, and 0.06 for Ag in AgBr."}, "notes": ["Within one search, any second potential only recalculates the energies, with no atom moved, and its figures aren't given here.", "The values leave out spin–orbit coupling.", "The remaining notes are on the crystal's structure and ground state.", "A real form can lie above another if it is made at high pressure or temperature. DFT can also misrank two forms, as r²SCAN puts rutile above anatase, and hcp Co above bcc.", "The ground state's two gaps alone don't show whether spin–orbit coupling has inverted the bands."], "caution": "The crystal's structure or ground state is in some doubt; see the notes after the results.", "structure": {"cell": {"a": 5.374, "b": 16.633, "c": 5.387}, "sites": [["Bi", "8f", 0, 0.1726, 0.4769], ["Mo", "4a", 0, 0, 0], ["O", "8e", 0.25, 0.2499, 0.25], ["O", "8e", 0.25, 0.4813, 0.25], ["O", "8f", 0, 0.1099, 0.0767]], "relaxed_in": "r²SCAN", "starting_structure": "a calculated one from the Materials Project"}, "values": {"barrier_eV": null}, "ground_state": {"method": "r²SCAN", "program": "dft", "energy_above_hull_meV_per_atom": 59, "magnetic_order": "none"}, "notes_on_the_results": {"notes": ["No barrier is given, since the perfect crystal is unstable in the learned potential PET-MAD: relaxed from small random shifts, its atoms end up to 0.5 Å from their sites, and its energy falls by 44 meV per atom, which is too far for the search to follow hops between those sites. That rests on structures that the potential relaxed and DFT didn't.", "The remaining notes are on the crystal's structure and ground state.", "The crystal lies 59 meV per atom above another structure of this formula, a measured one (COD 9011351) in space group Pca2_1.", "In r²SCAN, a gap as narrow as this crystal's is often half the real one, or less."]}, "run_times": {"this_property": ["The learned potential PET-MAD, relaxations and nudged elastic bands for an interstitial's hops, unfinished (73 atoms): 43 s on 16 vCPUs (AMD EPYC)."]}}